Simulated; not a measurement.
{"formula": "LiTlThCl6", "space_group": "P-31c", "property": "spin–orbit splittings at the band edges", "method": {"name": "r²SCAN with spin–orbit coupling", "program": "dft", "known_error": "In our tests on 11 semiconductors with no atom heavier than tellurium, r²SCAN's split-off energies were typically 5% under the measured ones (in Carrier and Wei, arXiv:cond-mat/0403409), while its gaps are usually too narrow, and its spin splittings have had only one test against measurement (Sakano et al., arXiv:1205.3005)."}, "notes": ["The bands, and so the gap, were made self-consistent with spin–orbit coupling, with no atom moved.", "The crystal has an inversion, which with time reversal keeps every level twofold, so no band's spins are split.", "The remaining notes are on the crystal's structure and ground state.", "Without spin–orbit coupling, the gap in r²SCAN+rVV10 of a halide of Tl or Pb is typically about 10% too narrow.", "With spin–orbit coupling a gap in r²SCAN+rVV10 is usually too narrow, so it needn't be nearer the real one than the gap without."], "structure": {"cell": {"a": 6.832, "c": 13.502}, "sites": [["Li", "2c", "1/3", "2/3", 0.25], ["Tl", "2b", 0, 0, 0], ["Th", "2d", "2/3", "1/3", 0.25], ["Cl", "12i", 0.0123, 0.3782, 0.1378]], "relaxed_in": "r²SCAN+rVV10", "starting_structure": "a calculated one from the Alexandria database"}, "values": {"r²SCAN_gap_without_the_coupling_eV": 4.26, "r²SCAN_gap_with_the_coupling_eV": 4.12, "valence_top_at": "Γ", "conduction_bottom_at": "Γ", "valence_spin_splitting_meV": 0, "valence_spin_splitting_coefficient_α_eV_Å": 0, "conduction_spin_splitting_meV": 0, "conduction_spin_splitting_coefficient_α_eV_Å": 0}, "ground_state": {"method": "r²SCAN+rVV10", "program": "dft", "energy_above_hull_meV_per_atom": 64, "magnetic_order": "none"}, "notes_on_the_results": {"notes": ["Without the coupling, neither edge is a threefold level that lies clear of the other bands, so no split-off energy is given."]}, "run_times": {"this_property": ["r²SCAN single point, 2 runs (18 atoms): 8 s (32 k-points) and 12 s (75 k-points) on 4 vCPUs (AMD EPYC).", "r²SCAN single point with band energies (18 atoms, 32 k-points, bands at 28 k-points): 10 s on 16 vCPUs (Intel Xeon).", "r²SCAN single point with band energies (18 atoms, 32 k-points, bands at 3 k-points): 22 s on 4 vCPUs (Intel Xeon).", "r²SCAN+SOC single point with band energies (18 atoms, 32 k-points, with a search for the band edges over many further k-points): 14 s on 16 vCPUs (AMD EPYC).", "Together these used 9.2 vCPU-minutes."]}}